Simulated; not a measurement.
{"formula": "Sm3Au3Bi4", "space_group": "I-43d", "property": "point defect", "of": {"defect": "Mg on Sm's site"}, "method": {"name": "HSE06 supercell at one k-point, with the atoms held where r²SCAN+rVV10 left them after a search in PBEsol, and corrected for its size", "program": "VASP 6.6.1, with our DFT code for the band gap and the permittivities, and pydefect 0.10.1 for the correction"}, "notes": ["Charges from +1 to −1 were calculated, in a supercell of 60 atoms whose images lie 10.1 Å apart. There, at one mean-value k-point, away from Γ, VASP relaxed eight defect structures with PBEsol, and then, with r²SCAN+rVV10, the best at each charge that the defect held. A relaxation stops, often at its first step in the second functional, once it is predicted to gain under 4 meV more in the first or 8 meV in the second, and that gain is counted. One that runs out of steps may have up to 50 meV left. The size correction (after Kumagai and Oba) uses a static permittivity of 36.", "Only the nearest neighbours are listed, so longer bonds may be left out.", "A shallow level's depth isn't the hybrid's own, since the model takes its mass and permittivity from the study in r²SCAN.", "The remaining notes are on the crystal's structure and ground state.", "Sm is calculated as trivalent, with its 4f electrons held in the core, so their moment and levels are left out. Its PAW file is pslibrary's, regenerated with an added f projector that was set by agreement with VASP.", "Sm's empty 4f level may really lie below the conduction band, and narrow the gap.", "Without spin–orbit coupling, the gap in r²SCAN+rVV10 of a compound of Pb, Bi or Po can be far wider than the real one, as it is in PbTe and Bi₂Te₃."], "caution": "Some of these results are doubtful; see the notes after them.", "values": {"host_band_gap_eV": 0.77, "stable_charges": [0, -1], "transition_levels": [{"charges": "0/-1", "above_valence_band_eV": 0.0, "below_conduction_band_eV": 0.77, "kind": "shallow acceptor"}]}, "structure": {"cell": {"a": 10.136}, "sites": [["Sm", "12a", 0.375, 0, 0.25], ["Au", "12b", 0.875, 0, 0.25], ["Bi", "16c", 0.0896, 0.0896, 0.0896]], "relaxed_in": "r²SCAN+rVV10", "starting_structure": "a calculated one from the Materials Project"}, "ground_state": {"method": "r²SCAN+rVV10", "program": "our DFT code", "energy_above_hull_meV_per_atom": 0, "magnetic_order_without_4f_moments": "none"}, "notes_on_the_results": {"notes": ["VASP then ran HSE06 on two of the defect's structures and on the perfect cell, with the atoms held. Those are the states that were stable in r²SCAN or might become so, and the hybrid hasn't tested any other charge. The valence-band top is the perfect cell's highest level, moved by r²SCAN's step from its k-point to the true top, and the gap of 0.8 eV is HSE06's by our DFT code. Spin–orbit coupling is left out, and may narrow that gap by up to about 1 eV. The 4f electrons of Sm are held in the core, so any band edge, level or trapping that they would bring is left out.", "As the Fermi level rises through the gap, the defect's charge goes from 0 to −1. (0/−1) is shallow: no deeper state of its hole was found, and a hydrogen-like model with a calculated band mass of 0.95 free-electron masses binds it by under 0.01 eV. No positive state was found to be stable in the gap.", "Counting from the valence-band top, the study from r²SCAN+rVV10's energies, in the same gap, has (0/−1) shallow, under 0.01 eV from the valence-band top by a hydrogen-like model.", "At a charge of −1, it has 4 Au at 2.94 to 3.00 Å and 8 Bi at 3.41 to 3.62 Å, where Sm had 4 Au at 3.10 Å and 8 Bi at 3.44 to 3.58 Å.", "In HSE06 some of the charge is in a band at a charge of 0, so that state is left out.", "These further numbers aren't settled. A state at a charge of 0 isn't counted, since some of the charge is in a band. If it is counted, then by HSE06's own states, at 0 and −1, (0/−1) lies 0.14 eV above the valence-band top. The energy of so spread a hole depends on the cell. At its one k-point, the perfect crystal's highest filled level lies 0.12 eV below the valence-band top, and the hole gains up to 0.08 eV by exchange with itself.", "The remaining notes are on the crystal's structure and ground state.", "A further run in VASP shows that spin–orbit coupling may open, close or invert a gap in the ground state."], "on_the_method": {"known_error": "Only two deep acceptors' levels were checked, which were 0.06 and 0.13 eV deeper than measured."}}, "run_times": {"this_property": ["Our DFT code, r²SCAN single point, 2 runs (20 atoms): 16 s (3×3×3 k-mesh) and 39 s (5×5×5 k-mesh) on 4 vCPUs (Intel Xeon).", "Our DFT code, r²SCAN single point with band energies, 2 runs (20 atoms, 4×4×4 k-mesh): 16 s (bands at 20 k-points) and 30 s (bands at 19 k-points) on 16 vCPUs (Intel Xeon).", "Our DFT code, r²SCAN single point with band energies (20 atoms, 32 k-points, bands at 4 k-points): 34 s on 4 vCPUs (Intel Xeon).", "Our DFT code, HSE06 single point with band energies (20 atoms, 3×3×3 k-mesh, bands at 1 k-point): 1.7 min on 16 vCPUs (AMD EPYC).", "Our DFT code, r²SCAN DFPT Γ-point phonons, permittivity and Born charges with their ground state (20 atoms, 5×5×5 k-mesh, 10×10×10 k-mesh for the field's response in a reduced basis): 19 min on 32 vCPUs (Intel Xeon).", "pydefect, finite-size charge corrections, 8 runs: 2 to 3 s each on 4 vCPUs (AMD EPYC), summing to 22 s.", "Its runs, timed or not, include those on the perfect crystal, and the semilocal search for the defect's structures."]}}